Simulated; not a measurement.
{"material": "AlN with Ca on 8.33% of the cation sites and Si on 8.33% of the cation sites, as a (0001) film at +1% biaxial strain", "series": ["AlN with 4 X on cation sites and 4 Si on cation sites, in a cell of 48 formula units, as a film at +1% strain: the element X changes", "AlN with 4 Ca on cation sites and 4 X on cation sites, in a cell of 48 formula units, as a film at +1% strain: the element X changes", "AlN with 4 Ca on cation sites and 4 Si on cation sites, in a cell of 48 formula units, as a film: the strain changes", "AlN with n Ca on cation sites and n Si on cation sites, in a cell of 48 formula units, as a film at +1% strain: the number n changes"], "method": "Plane-wave PAW DFT in our DFT code, with static nuclei, in a neutral periodic cell of 48 formula units, Al40Ca4Si4N48. Structures were searched with the learned potential PET-MAD, which also proposed the steps, and relaxed on r²SCAN+rVV10's forces at the k-point (¼, ¼, ¼). Values in r²SCAN, PBEsol and LDA are each relaxed again in that functional, on its own lattice, and HSE06's are single points on the r²SCAN+rVV10 structures. Energies, gaps and charges are taken on four k-points that include Γ, after a search for lower electronic states, which also tries spin in the main method, and in the others if the gap is narrow. A gap is between the last filled and the first empty level there, a defect's included. The smooth cutoff is centred at 570 eV, or 510 eV in HSE06. The film is a bulk cell with no surfaces, whose plane is held at this strain from the same composition's stress-free wurtzite phase (positive is tensile). Its height is free. The cations are in one fixed quasi-random arrangement. Coordinations are Hoppe's effective ones, with their weighted bond lengths. The dopants' and vacancies' sites aren't searched again in the reversed state, so it can differ in energy. Uniform reversal is a climbing elastic band on which the columns of atoms along c are held in step. The atoms are otherwise free. A barrier is its top over the starting state. That top wasn't tested for a second unstable direction, so a lower way may lie beside it. The polarisation is half the charge that a reversal moves along c, by Berry phases. Those phases, and the images' and the reversed state's energies, are at (¼, ¼, ¼). The steepest slope is the field along c at which the band's own path would run downhill throughout. Nothing is relaxed in a field, so it only estimates the intrinsic coercive field. Real films switch by nuclei and moving walls, at lower fields. The free path holds no atoms, and its barrier depends on the cell's size. It was searched with PET-MAD, on which its way between the saddles rests. The other methods have only the saddle that is highest in the main one.", "known_errors": ["The checks against measurements give mean differences, for r²SCAN+rVV10 unless another method is named. Our marks were set beforehand. A value's is in brackets, and changes between compositions or stresses have to be within 50% of their size, with 80% going the right way.", "The polarisation, against the remanent one of AlScN, AlBN, AlYN, AlGdN, GaScN and ZnMgO films: 7% off on 15 values (mark 10%); the changes are 37% off; 6 of 6 go the right way. This met our marks.", "The steepest slope of a uniform reversal's energy against its polarisation, in stress-free cells, against alloy films' coercive fields: 4.0 times as large on 9 values (mark 50%). This missed our marks. In clamped AlScN it's 6 times. Films switch by nuclei and moving walls.", "That slope's relative changes, against those of coercive fields: the changes are 39% off; 12 of 14 go the right way. This met our marks.", "Barriers have no measured values. Other dopants weren't checked, nor the effects of vacancies.", "VASP's r²SCAN+rVV10 differs by 1% on 6 barriers (of 228 meV per formula unit on average).", "In undoped crystals, on 24 barriers (of 409 meV per formula unit on average), the differences from the RPA are 3% for r²SCAN+rVV10, 4% for r²SCAN, 8% for PBEsol, 4% for LDA and 2% for HSE06.", "The free path is searched twice, the second time harder, and the lower sound one is kept. ", "Our DFT code warns that the Berry phases' mesh is coarse, but 2×2×4 k-points changed 7 polarisations by 0.2% at most.", "Another quasi-random arrangement of the dopants changed 12 uniform barriers by 4% on average, and 19 meV per formula unit at most."], "starting_state": {"r²SCAN+rVV10": {"a_A": 3.172, "c_A": 5.0, "c_over_a": 1.576, "mean_u": 0.3846, "least_and_most_buckling_of_a_column_A": [0.34, 0.71], "volume_per_cation_site_A3": 21.79, "by_element": {"Al": {"coordination": 3.9, "bond_A": 1.9, "bader_charge_e": 2.49}, "Ca": {"coordination": 4.0, "bond_A": 2.231, "bader_charge_e": 1.43}, "Si": {"coordination": 3.9, "bond_A": 1.792, "bader_charge_e": 3.12}, "N": {"coordination": 3.7, "bond_A": 1.891, "bader_charge_e": -2.46}}, "mean_stress_in_the_plane_GPa": 4.0}, "gap_eV": {"r²SCAN+rVV10": 3.51, "HSE06": 4.3}}, "uniform_reversal": {"by the layered hexagonal structure": {"motion": "Each buckled layer flattens, and buckles the other way.", "barrier_meV_per_formula_unit": {"r²SCAN+rVV10": 391.7, "r²SCAN": 398.2, "PBEsol": 345.5, "LDA": 348.9, "HSE06": 389.1}, "polarisation_uC_per_cm2": {"r²SCAN+rVV10": 128.1, "r²SCAN": 128.0, "PBEsol": 126.8, "LDA": 128.8}, "steepest_slope_as_a_field_there_and_back_MV_per_cm": {"r²SCAN+rVV10": [37.1, 37.6], "r²SCAN": [37.3, 38.1], "PBEsol": [33.3, 33.6], "LDA": [34.1, 34.4]}, "reversed_state's_energy_meV_per_formula_unit": {"r²SCAN+rVV10": 2.3, "r²SCAN": 2.3, "PBEsol": 2.3, "LDA": 2.3}, "r²SCAN+rVV10": {"anions'_mean_travel_against_the_cations_A": 1.156, "effective_charge_of_an_anion_over_that_travel_e": -3.01, "images": {"charge_switched_uC_per_cm2": [0.0, 7.1, 18.3, 34.6, 57.7, 90.2, 128.0, 167.0, 199.4, 222.3, 238.3, 249.2, 256.2], "energy_meV_per_formula_unit": [0.0, 19.6, 73.6, 154.0, 252.0, 350.5, 391.8, 348.5, 252.0, 155.3, 75.8, 21.8, 2.3], "largest_force_left_eV_per_A": 0.03}}, "top": {"r²SCAN+rVV10": {"a_A": 3.172, "c_A": 4.412, "c_over_a": 1.391, "mean_u": 0.5004, "least_and_most_buckling_of_a_column_A": [-0.02, 0.01], "volume_per_cation_site_A3": 19.22, "by_element": {"Al": {"coordination": 3.6, "bond_A": 1.85, "bader_charge_e": 2.52}, "Ca": {"coordination": 4.5, "bond_A": 2.137, "bader_charge_e": 1.34}, "Si": {"coordination": 3.8, "bond_A": 1.78, "bader_charge_e": 3.17}, "N": {"coordination": 3.5, "bond_A": 1.848, "bader_charge_e": -2.48}}, "mean_stress_in_the_plane_GPa": -26.3}, "gap_eV": {"r²SCAN+rVV10": 3.54, "HSE06": 4.25}}}}, "lowest_free_path_found": {"search": "PET-MAD relaxed 10 paths, towards 1 reversed state. The one that was kept, by its r²SCAN+rVV10 top, began as the route by the layered hexagonal structure, taken by single columns. It has 21 high summits in PET-MAD, of which r²SCAN+rVV10 refined 1.", "barrier_meV_per_formula_unit": {"r²SCAN+rVV10": 77.4, "r²SCAN": 74.7, "PBEsol": 73.5, "LDA": 76.3, "HSE06": 74.4}, "r²SCAN+rVV10": {"barrier_eV_per_cell": 3.72, "barrier_over_the_lowest_uniform_one": 0.2, "columns_at_the_top": {"under a fifth of the way": 10, "on their way": 1, "over four fifths of the way": 13}}, "top": {"r²SCAN+rVV10": {"a_A": 3.172, "c_A": 5.048, "c_over_a": 1.591, "mean_u": 0.5121, "least_and_most_buckling_of_a_column_A": [-0.68, 0.71], "volume_per_cation_site_A3": 21.99, "by_element": {"Al": {"coordination": 3.9, "bond_A": 1.893, "bader_charge_e": 2.49}, "Ca": {"coordination": 4.0, "bond_A": 2.238, "bader_charge_e": 1.43}, "Si": {"coordination": 4.0, "bond_A": 1.805, "bader_charge_e": 3.12}, "N": {"coordination": 3.7, "bond_A": 1.887, "bader_charge_e": -2.46}}, "mean_stress_in_the_plane_GPa": 2.4}, "gap_eV": {"r²SCAN+rVV10": 3.31, "HSE06": 4.12}}}, "changes": {"from": "AlN with Ca on 8.33% of the cation sites and Si on 8.33% of the cation sites, as a (0001) film at 0% biaxial strain", "the barrier to uniform reversal by the layered hexagonal structure, in meV per formula unit": {"r²SCAN+rVV10": -75.4, "r²SCAN": -73.8, "PBEsol": -73.8, "LDA": -77.1, "HSE06": -74.7, "methods_agree_on_the_sign": "yes"}, "the barrier on the lowest free path found, in meV per formula unit": {"r²SCAN+rVV10": -3.0, "r²SCAN": -2.6, "PBEsol": -3.1, "LDA": -3.3, "HSE06": -2.5, "methods_agree_on_the_sign": "yes"}, "the polarisation that reverses by the layered hexagonal structure, in μC/cm²": {"r²SCAN+rVV10": -4.7, "r²SCAN": -4.5, "PBEsol": -4.9, "LDA": -5.0, "methods_agree_on_the_sign": "yes"}}, "r²SCAN+rVV10_structure_at_the_top_by_the_layered_hexagonal_structure": {"cell_A": [[9.516, 0.0, 0.0], [0.0, 10.989, 0.0], [0.0, 0.0, 8.824]], "fractional_positions": {"Al": "0.0029 0.0010 0.9794; 0.1649 0.2468 0.9786; 0.9970 0.1693 0.2209; 0.1671 0.4181 0.2148; 0.9962 0.0016 0.4626; 0.1620 0.2557 0.4628; 0.9959 0.1673 0.7206; 0.1576 0.4072 0.7264; 0.0023 0.4995 0.9702; 0.1628 0.7530 0.9675; 0.0008 0.6637 0.2229; 0.1665 0.9151 0.2245; 0.9999 0.4991 0.4714; 0.1612 0.7453 0.4771; 0.9958 0.6635 0.7203; 0.1581 0.9212 0.7185; 0.3296 0.9977 0.9771; 0.4938 0.2533 0.9762; 0.3317 0.1684 0.2251; 0.4972 0.4224 0.2172; 0.4991 0.2540 0.4656; 0.3270 0.1617 0.7185; 0.3292 0.4987 0.9486; 0.5030 0.7441 0.9664; 0.5009 0.9125 0.2218; 0.5070 0.7426 0.4767; 0.5056 0.9210 0.7202; 0.8350 0.2563 0.9705; 0.6645 0.1724 0.2181; 0.6712 0.0005 0.4663; 0.8311 0.2503 0.4704; 0.6683 0.1649 0.7231; 0.8397 0.4165 0.7207; 0.6696 0.5008 0.9626; 0.8385 0.7456 0.9728; 0.8330 0.9164 0.2183; 0.6698 0.5008 0.4802; 0.8360 0.7528 0.4691; 0.6806 0.6723 0.7190; 0.8384 0.9169 0.7227", "Ca": "0.3355 0.9996 0.4709; 0.5080 0.4094 0.7229; 0.3332 0.6784 0.7269; 0.6659 0.0025 0.9715", "Si": "0.3336 0.6610 0.2161; 0.3293 0.4991 0.4899; 0.8344 0.4185 0.2215; 0.6697 0.6625 0.2244", "N": "0.9986 0.0029 0.2218; 0.1629 0.2531 0.2179; 0.9977 0.1699 0.4654; 0.1702 0.4235 0.4635; 0.9973 0.0062 0.7203; 0.1607 0.2456 0.7240; 0.9955 0.1682 0.9763; 0.1661 0.4151 0.9744; 0.9924 0.4943 0.2224; 0.1764 0.7415 0.2209; 0.9972 0.6617 0.4619; 0.1449 0.9041 0.4615; 0.0011 0.4982 0.7198; 0.1400 0.7612 0.7247; 0.0022 0.6617 0.9815; 0.1636 0.9164 0.9821; 0.3330 0.0007 0.2134; 0.4972 0.2564 0.2232; 0.3289 0.1905 0.4671; 0.4940 0.4283 0.4595; 0.3303 0.9937 0.7358; 0.4972 0.2234 0.7196; 0.3307 0.1670 0.9773; 0.4975 0.4244 0.9848; 0.3291 0.5062 0.2305; 0.5013 0.7304 0.2233; 0.3332 0.6580 0.4579; 0.5222 0.9003 0.4566; 0.3119 0.4908 0.7072; 0.5295 0.7593 0.7221; 0.3312 0.6624 0.9866; 0.4804 0.9009 0.9857; 0.6686 0.0038 0.2301; 0.8332 0.2631 0.2236; 0.6659 0.1709 0.4622; 0.8338 0.4166 0.4614; 0.6737 0.0011 0.7059; 0.8321 0.2537 0.7181; 0.6666 0.1941 0.9778; 0.8366 0.4211 0.9811; 0.6774 0.5014 0.2222; 0.8266 0.7442 0.2242; 0.6732 0.6625 0.4522; 0.8357 0.9161 0.4654; 0.6930 0.5135 0.7215; 0.8393 0.7519 0.7179; 0.6709 0.6647 0.9916; 0.8548 0.9039 0.9757"}}, "run_times": ["one route's r²SCAN+rVV10 relaxations and elastic bands in our DFT code, with starts and steps from PET-MAD (96 atoms): 1,056 s on 8 vCPUs (Intel Xeon).", "a search for paths with PET-MAD, and its r²SCAN+rVV10 saddles in our DFT code, 2 runs (96 atoms): 1,946 to 9,009 s each on 16 vCPUs (Intel Xeon).", "r²SCAN+rVV10 single points in our DFT code, with a search for lower electronic states and Bader charges (96 atoms): 300 s on 8 vCPUs (Intel Xeon).", "the phases, bands and saddle relaxed again in r²SCAN, in our DFT code, with steps from PET-MAD (96 atoms): 363 s on 8 vCPUs (Intel Xeon).", "r²SCAN single points in our DFT code, with a search for lower electronic states (96 atoms): 56 s on 8 vCPUs (AMD EPYC 9755).", "the phases, bands and saddle relaxed again in PBEsol, in our DFT code, with steps from PET-MAD (96 atoms): 313 s on 8 vCPUs (Intel Xeon).", "PBEsol single points in our DFT code, with a search for lower electronic states (96 atoms): 49 s on 8 vCPUs (Intel Xeon).", "the phases, bands and saddle relaxed again in LDA, in our DFT code, with steps from PET-MAD (96 atoms): 327 s on 8 vCPUs (Intel Xeon).", "LDA single points in our DFT code, with a search for lower electronic states (96 atoms): 72 s on 8 vCPUs (Intel Xeon).", "HSE06 single points in our DFT code, with a search for lower electronic states (96 atoms): 22 s on one H100.", "r²SCAN+rVV10 single points in our DFT code, with a search for lower electronic states and Berry phases (96 atoms): 238 s on 8 vCPUs (Intel Xeon).", "r²SCAN single points in our DFT code, with a search for lower electronic states and Berry phases (96 atoms): 115 s on 8 vCPUs (AMD EPYC 9755).", "PBEsol single points in our DFT code, with a search for lower electronic states and Berry phases (96 atoms): 92 s on 8 vCPUs (Intel Xeon).", "LDA single points in our DFT code, with a search for lower electronic states and Berry phases (96 atoms): 82 s on 8 vCPUs (Intel Xeon)."]}